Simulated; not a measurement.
{"material": "I4/mmm In(001) on P4₂/mnm IrO₂(110)", "family": "joints between two conductors", "design": {"substrate": "IrO2", "film": "In", "fit": 1}, "method": "One abrupt interface between two stoichiometric slabs in vacuum, at 0 K, with the film strained to the substrate. Indices are on the axes of each space group's standard setting. Each crystal was relaxed beforehand in r²SCAN+rVV10 in VASP. The learned potential PET-MAD ranked its faces and endings, and with D3 chose the arrangement, and but for magnetic metals and some other magnets set the film's thinning and inner displacements and each slab's far face, which DFT holds as they are. r²SCAN+rVV10 in our DFT code (PAW, 480 eV, dipole correction) relaxed up to 6 Å on each side of the interface, and the same atoms of each slab alone, for up to three pairs of endings. The values are those of the pair with the highest work of separation less the cost of its two cuts, which is the potential's less what the bare slabs gain in DFT.", "check_against_measurements": {"summary": "The works were compared with published values for 30 pairs. The 6 pairs of solid elements, whose values rest on estimated surface energies, were 0.27 J/m² off (root mean square), but the 24 of a metal on a carbide, nitride or boride, mostly measured as liquid drops and then raised by 28% (the median by which the solid metals' calculated surface energies exceed their liquids' measured surface tensions), were 1.3 J/m² too high on average, and their differences hardly beat predicting none (1.15 against 1.26 J/m²). The work functions of 41 faces, nearly all of elements, were 0.31 eV off, and 0.11 eV too low on average. Works between other compounds, and the distance, are unchecked. About a fifth of the library was added after this comparison: most of its magnets, ordered alloys and semimetals, every crystal of over 24 atoms, and those with Pr, Nd or a noble gas.", "properties": {"work of separation": {"bar": "missed, with an error in a change of 1.18 J/m², against a bar of 0.45 and 1.44 for predicting no change", "least_change_taken_as_resolved": "1.45 J/m²"}, "contact potential": {"bar": "missed, with an error in a change of 0.41 eV, against a bar of 0.30 and 0.82 for predicting no change", "least_change_taken_as_resolved": "0.45 eV"}}}, "warnings": ["Nothing tests how far the two crystals would react in time, or whether this interface could be grown. Other faces, endings or oxygen contents can give very different values."], "caution": "Some of these results are doubtful; see the notes after them.", "substrate": {"formula": "IrO2", "space_group": "P4_2/mnm", "face": "(110)", "cells_in_the_ending": 1, "outer_planes_before_relaxing": "O, Ir₂O₂ at 1.2 Å, O at 2.4 Å", "on_the_relaxed_bare_face": "each element's outermost atom lies at a depth of 0.0 Å for O and 1.2 Å for Ir", "bare_work_function_eV": 6.03}, "film": {"formula": "In", "space_group": "I4/mmm", "face": "(001)", "cells_in_the_ending": 1, "outer_planes_before_relaxing": "In, In at 2.4 Å", "note": "The lattice lengths are the unstrained crystal's, and the bare levels the strained film's.", "bare_work_function_eV": 3.87}, "fit": "2 cells of In(001) on 1 of IrO₂(110), with [100] along [001], in 20.0 Å² and 34 atoms; the film is strained by −4.4% and −4.5% in the plane and +8.8% along its normal", "values": {"work_of_separation_J_per_m2": 2.36, "shortest_distance_across_A": 2.19, "contact_potential_eV": -2.16}, "standard_errors": {}, "definitions": {"work_of_separation_J_per_m2": "The energy to part the interface into two relaxed slabs, with the film still strained.", "shortest_distance_across_A": "The shortest distance between an atom of the substrate and one of the film.", "contact_potential_eV": "The film's work function less the substrate's, on the bare faces that join."}, "search": ["the learned potential PET-MAD, with D3's dispersion, relaxed 32 placings, and has a work of separation of 2.32 J/m² for this one", "IrO₂ ends, before relaxing and in one cell of its face, in O, Ir₂O₂ at 1.2 Å, O at 2.4 Å"], "other_endings": [], "bonding": "shortest distance across 2.19 Å (In–O, the film's atom first); contacts within 1.17 times their covalent radii and 0.7 Å of both atoms' shortest: In–O 10.0 per nm² at 2.19 Å, In–Ir 10.0 per nm² at 2.85–2.86 Å", "structure": {"cell_A": [[3.159, 0.0, 0.0], [0.0, 6.322, 0.0], [0.0, 0.0, 38.4]], "symbols": "O Ir Ir O O O O Ir Ir O O O O Ir Ir O O O O Ir Ir O O O In In In In In In In In In In", "substrate_atoms": 24, "positions_from_the_learned_potential_A": [[3.16, 0.02, 7.42], [3.16, 3.18, 8.66], [1.58, 0.02, 8.57], [1.58, 1.98, 8.54], [1.58, 4.38, 8.53], [3.16, 0.01, 9.82], [3.16, 3.14, 10.57], [0.0, 6.32, 11.77], [1.58, 3.16, 11.77], [1.58, 5.11, 11.76], [1.58, 1.21, 11.77], [0.0, 3.16, 12.99], [0.0, 0.0, 13.73], [0.0, 3.16, 14.94], [1.58, 6.32, 14.97], [1.58, 1.95, 14.95], [1.58, 4.37, 14.95], [0.0, 6.31, 16.18], [3.16, 3.15, 16.89], [0.0, 6.31, 18.28], [1.58, 3.15, 18.1], [1.58, 5.1, 18.22], [1.58, 1.2, 18.21], [0.0, 3.15, 19.42], [3.15, 0.01, 30.98], [1.57, 4.75, 28.45], [3.15, 0.01, 25.92], [1.56, 4.72, 23.39], [3.14, 4.89, 20.73], [3.15, 3.17, 30.98], [1.57, 1.58, 28.45], [3.15, 3.17, 25.92], [1.58, 1.6, 23.39], [0.02, 1.41, 20.74]], "relaxed_positions_A": [[3.16, 0.02, 7.42], [3.16, 3.18, 8.66], [1.58, 0.02, 8.57], [1.58, 1.98, 8.54], [1.58, 4.38, 8.53], [3.16, 0.01, 9.82], [3.16, 3.14, 10.57], [0.0, 6.32, 11.77], [1.58, 3.16, 11.77], [1.58, 5.11, 11.76], [1.58, 1.21, 11.77], [0.0, 3.16, 12.99], [0.0, 0.0, 13.73], [0.0, 3.16, 14.93], [1.58, 6.32, 14.96], [1.58, 1.95, 14.94], [1.58, 4.37, 14.94], [0.0, 6.32, 16.17], [3.16, 3.16, 16.87], [-0.0, 6.32, 18.24], [1.58, 3.16, 18.06], [1.58, 5.09, 18.17], [1.58, 1.22, 18.17], [-0.0, 3.15, 19.35], [3.15, 0.02, 31.3], [1.57, 4.76, 28.77], [3.15, 0.02, 26.24], [1.58, 4.72, 23.47], [3.15, 4.88, 20.71], [3.15, 3.18, 31.3], [1.57, 1.59, 28.77], [3.15, 3.18, 26.24], [1.58, 1.6, 23.47], [0.01, 1.43, 20.71]], "largest_force_eV_per_A": 0.013}, "notes_on_the_results": {"warnings": ["The joined cell has rearranged, moving an atom of In in In by 1.8 Å, and another search could end elsewhere.", "The calculated cell of In differs in shape from its measured one by over 5%, so the fit and the strains may not be the real crystal's."]}, "run_times": ["structure search with the learned potential PET-MAD and D3 (34 atoms): 98 s on 16 vCPUs (AMD EPYC).", "r²SCAN+rVV10 relaxation of a slab in our DFT code, 3 runs (10 to 34 atoms): 16 to 56 s each on 16 vCPUs (AMD EPYC, Intel Xeon).", "r²SCAN+rVV10 single point of a slab in our DFT code, 3 runs (10 to 34 atoms): 8 to 46 s each on 16 vCPUs (AMD EPYC)."]}